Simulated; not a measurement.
{"formula": "Ti5TaSn2", "space_group": "P-4m2", "property": "a calculation that gave no result", "of": {"calculation": "magnetocrystalline anisotropy", "settings": {"functional": "r2SCAN", "self-consistent": false}}, "method": {"name": "magnetocrystalline anisotropy, for the crystal as relaxed in r²SCAN", "program": "dft"}, "notes": ["The remaining notes are on the crystal's structure and ground state.", "r²SCAN can give a metal moments that are too large, or that the real one lacks, and can choose the wrong order."], "structure": {"cell": {"a": 5.268, "c": 5.248}, "sites": [["Ti", "1a", 0, 0, 0], ["Ti", "4k", 0.2484, 0.5, 0.2605], ["Ta", "1d", 0, 0, 0.5], ["Sn", "2g", 0, 0.5, 0.7559]], "relaxed_in": "r²SCAN", "starting_structure": "a calculated one from the Open Quantum Materials Database"}, "ground_state": {"method": "r²SCAN", "program": "dft", "energy_above_hull_meV_per_atom": 36, "magnetic_order": "ferromagnetic"}, "notes_on_the_results": {"notes": ["The anisotropy is not settled, since the spins' response to spin–orbit coupling could not be solved."]}, "run_times": {"this_calculation": ["r²SCAN single point with force-theorem magnetic anisotropy, stopped by an error (8 atoms, 250 k-points, spin-polarised): 41 s on 16 vCPUs (AMD EPYC)."]}}